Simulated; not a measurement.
{"formula": "CeB2C", "space_group": "R-3m", "property": "a calculation that gave no result", "of": {"calculation": "magnetocrystalline anisotropy", "settings": {"functional": "r2SCAN", "self-consistent": false}}, "method": {"name": "magnetocrystalline anisotropy, for the crystal as relaxed in r²SCAN", "program": "dft"}, "notes": ["The remaining notes are on the crystal's structure and ground state.", "r²SCAN leaves the 4f electron of trivalent Ce at the Fermi level, which can make an insulator a metal. A partly filled 4f shell has several states in r²SCAN, and a calculation can end in one that is up to 0.1 eV per atom above the lowest.", "r²SCAN can give a metal moments that are too large, or that the real one lacks, and can choose the wrong order."], "caution": "The crystal's structure or ground state is in some doubt; see the notes after the results.", "structure": {"cell": {"a": 6.617, "c": 11.304}, "sites": [["Ce", "3a", 0, 0, 0], ["Ce", "6c", 0, 0, 0.3126], ["B", "18g", 0.2754, 0, 0.5], ["C", "9d", 0.5, 0, 0.5]], "relaxed_in": "r²SCAN", "starting_structure": "a measured one from the Crystallography Open Database"}, "ground_state": {"method": "r²SCAN", "program": "dft", "energy_above_hull_meV_per_atom": 0, "magnetic_order": "antiferromagnetic"}, "notes_on_the_results": {"notes": ["The anisotropy is not settled, since the spins' response to spin–orbit coupling could not be solved.", "The remaining notes are on the crystal's structure and ground state.", "Learned potentials relaxed some other structures of this formula and put them higher, and DFT didn't calculate them, so one may still be lower."]}, "run_times": {"this_calculation": ["r²SCAN single point with force-theorem magnetic anisotropy, stopped by an error (24 atoms, 196 k-points, spin-polarised): 66 s on 16 vCPUs (AMD EPYC)."]}}